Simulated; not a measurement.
{"formula": "GdTa3O9", "space_group": "P-1", "property": "band gap", "method": {"name": "HSE06, without phonons or spin–orbit coupling, but for the values that name the coupling", "program": "dft", "known_error": "In our tests on 35 oxides of early transition metals to which it gave over 4 eV, HSE06's gap was always wider than the measured one, mostly an edge of absorption, by 1.0 eV on average."}, "notes": ["Whether the gap is direct is left open, since the calculated cell is nearly 3 copies of a smaller one, whose bands it folds together.", "That is with the moments along c, and is only an estimate, since a magnet's band edges may be other states in the two methods.", "The remaining notes are on the crystal's structure and ground state.", "r²SCAN can choose the wrong magnetic order, or give one to a crystal that really has none."], "caution": "The crystal's structure or ground state is in some doubt; see the notes after the results.", "structure": {"cell": {"a": 5.456, "b": 9.475, "c": 13.514, "alpha": 89.17, "beta": 90.29, "gamma": 89.99}, "sites": [["Gd", "2i", 0.2519, 0.0828, 0.4196], ["Gd", "2i", 0.2545, 0.4196, 0.0784], ["Ta", "2i", 0.2478, 0.4197, 0.3312], ["Ta", "2i", 0.245, 0.0796, 0.1698], ["Ta", "2i", 0.2529, 0.0899, 0.6701], ["Ta", "2i", 0.2554, 0.731, 0.4993], ["Ta", "2i", 0.2564, 0.7684, -0.0001], ["Ta", "2i", 0.249, 0.4111, 0.829], ["O", "2i", 0.0224, 0.6269, 0.0701], ["O", "2i", 0.0229, 0.876, 0.4309], ["O", "2i", 0.0354, 0.2067, 0.0886], ["O", "2i", -0.0204, 0.0311, 0.2647], ["O", "2i", 0.0373, 0.2978, 0.4152], ["O", "2i", -0.0124, 0.4633, 0.2315], ["O", "2i", 0.3252, 0.9254, 0.5732], ["O", "2i", 0.1853, 0.5868, 0.4087], ["O", "2i", 0.1868, 0.9176, 0.0858], ["O", "2i", 0.1925, 0.2537, 0.7471], ["O", "2i", 0.3227, 0.5712, 0.931], ["O", "2i", 0.3024, 0.243, 0.257], ["O", "2i", 0.5288, 0.1441, 0.0928], ["O", "2i", 0.4577, 0.5167, 0.2312], ["O", "2i", 0.4517, -0.0278, 0.2661], ["O", "2i", 0.5351, 0.3661, 0.4104], ["O", "2i", 0.4584, 0.3042, 0.9269], ["O", "2i", 0.5436, 0.8056, 0.4302]], "relaxed_in": "r²SCAN", "starting_structure": "a calculated one from the Materials Project"}, "values": {"band_gap_eV": 4.34, "gap_type": null, "least_direct_gap_eV": null, "band_gap_with_spin_orbit_eV": 4.28}, "ground_state": {"method": "r²SCAN", "program": "dft", "energy_above_hull_meV_per_atom": 25, "band_gap_eV": 3.32, "band_gap_with_spin_orbit_eV": 3.26, "magnetic_order": "antiferromagnetic", "kind_of_order_is_decided_in_this_method": false}, "notes_on_the_results": {"notes": ["The gap with spin–orbit coupling is HSE06's, less the 0.06 eV that the coupling takes from the gap in r²SCAN on this structure.", "The remaining notes are on the crystal's structure and ground state.", "The crystal's relaxation moved far from the starting structure.", "The crystal lies 25 meV per atom above another structure of this formula, one from the Materials Project in space group P2_1/m.", "The magnetic order is undecided, since the lowest states are too close to rank with confidence."]}, "run_times": {"this_property": ["HSE06 single point with band energies (52 atoms, 8 k-points, bands at 6 k-points, spin-polarised): 5.2 min on 32 vCPUs (Intel Xeon)."]}}